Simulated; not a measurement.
{"formula": "YAg5Zn7", "space_group": "Imm2", "property": "optical response and colour of a metal", "method": {"name": "r²SCAN", "program": "dft", "known_error": "In our tests on 21 metals, its reflectance near 633 nm missed the measured one by 4 percentage points in the median, but by 19 to 28 in copper, TiN and AuAl₂, and in an earlier test by 38 in VN."}, "notes": ["The spectrum is that of independent particles, without local fields or spin–orbit coupling. The free electrons' damping isn't calculated, but taken as 0.1 eV. The transitions between bands are smeared by 0.1 eV, and their lifetimes, which would smooth peaks and dips, are left out.", "A reflectance is a flat surface's at normal incidence, and the colour is that of its mirror reflection in daylight. They and ε are means over polarisations. The film is free-standing and has that mean ε, and the sunlight is AM1.5G. The sphere is far smaller than the wavelength, and a value for a range is a mean over photon energy.", "r²SCAN puts the filled d bands of Ag too high, so any transitions from them begin too low, in a true metal by some tenths of an eV.", "The lowest plasmon is taken as the first energy at which ε₁ rises through zero with an ε₂ under 2, or under 5 if that zero is sharp. The strongest peak of energy loss can lie far higher. Over 8 eV ε₁ often grazes zero, so the plasmon can be many eV wide, and another zero could have counted. Its energy hasn't been tested against measurement."], "caution": "The crystal's structure or ground state is in some doubt; see the notes after the results.", "values": {"unscreened_plasma_energy_of_free_electrons_eV": 4.56, "least_unscreened_plasma_energy_over_polarisations_eV": 4.36, "polarisation_of_plasmon_and_onset": "along a", "lowest_plasmon_eV": 9.78, "interband_onset_eV": null, "reflectance_percent": {"450 nm": 55, "550 nm": 72, "633 nm": 80, "650 nm": 81}, "permittivity_at_633_nm": {"ε1": -16, "ε2": 9.1}, "interband_ε2": {"0.5 eV": 194, "0.75 eV": 92, "1 eV": 43, "1.25 eV": 25, "1.5 eV": 15, "2 eV": 8.6, "3 eV": 8.8, "5 eV": 4.8}, "plasmonic_quality_−ε1/ε2_at_633_nm": 1.8, "colour_CIELAB": {"L*": 88, "a*": 2, "b*": 13, "C*": 13}, "sunlight_absorbed_by_an_opaque_piece_percent": 22, "daylight_through_a_10_nm_film_percent": 38, "width_of_hyperbolic_range_eV": 0.0, "absorption_of_a_small_sphere_in_water_um2_per_um3": {"400 to 700 nm": 23, "700 to 1350 nm": 2.0}, "mean_interband_ε2_from_800_to_2500_nm": 62}, "structure": {"cell": {"a": 5.487, "b": 9.01, "c": 8.961}, "sites": [["Y", "2a", 0, 0, 0], ["Ag", "2b", 0, 0.5, 0.3024], ["Ag", "8e", 0.247, 0.2635, 0.7592], ["Zn", "2a", 0, 0, 0.3628], ["Zn", "2a", 0, 0, 0.6524], ["Zn", "2b", 0, 0.5, 0.6756], ["Zn", "4d", 0, 0.2686, 0.5055], ["Zn", "4d", 0, 0.3556, 0.0171]], "relaxed_in": "r²SCAN", "starting_structure": "a guess, made by putting other elements into a known structure and scaling its cell"}, "ground_state": {"method": "r²SCAN", "program": "dft", "energy_above_hull_meV_per_atom": 101, "magnetic_order": "none"}, "notes_on_the_results": {"notes": ["The free electrons' plasma energy is 4.56 eV (4.9 along a, 4.4 along b and 4.4 along c). The plasmon is given for light polarised along a, where the crystal conducts best. With the transitions between bands, the lowest plasmon lies at 9.78 eV, where that polarisation's ε₁ rises through zero and ε₂, with the free electrons' part, is 1.3.", "Up to 8 eV, the mean ε₂ of the transitions between bands has a local peak of 9.4 at 2.8 eV. For light polarised along a, the ε₂ of the transitions between bands is already over 1 at 0.3 eV, the lowest energy that is looked at, so no onset is given. A clear window, in which it stays under 1 just above the plasmon, is looked for only where the plasmon lies under 5 eV.", "At 633 nm, depending on the polarisation, it reflects 75% along a, 82% along b and 82% along c, a contrast of 7 points.", "The absorption of a small sphere of it in water has no strong, clear peak between 0.5 and 5 eV, but rises to 113 μm² per μm³ by 5 eV. The sphere's plasmon needs ε₁ near −3.5 and a small ε₂.", "The remaining notes are on the crystal's structure and ground state.", "The crystal's relaxation moved far from the starting structure."]}, "run_times": {"this_property": ["r²SCAN single point with independent-particle optics (13 atoms, 256 k-points, 128-point k-mesh for the optics, 169 bands, k·p interpolation between the k-points): 2.7 min on 4 vCPUs (AMD EPYC)."]}}